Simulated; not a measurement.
{"property": "formation energy and charge levels of a defect in a 2D semiconductor or insulator", "host": "monolayer MoSe₂ (2H)", "formula": "MoSe2", "defect": "vanadium (V) on a site of Mo beside O on a site of Se", "symbol": "V_Mo–O_Se", "series": ["Atoms on a site of Mo, beside O on a site of Se, in monolayer MoSe₂, with what is put in changing", "Monolayers with V on the site of a cation beside O on the site of an anion, with the host changing"], "method": "Plane-wave PAW DFT in our DFT code, on a free-standing monolayer that repeats only in its plane, with no symmetry and no vibrations. r²SCAN+rVV10 made 72 rough relaxations in a cell of 48 sites at one k-point, from different sites, remade bonds, random moves and net spins, and from the lowest neutral shapes among 120 relaxations in the learned potential PET-MAD and in another. r²SCAN+rVV10 relaxed the lowest few at each charge in the main cell of 108 sites at Γ, and HSE06, which has no dispersion here, relaxed the lowest few of those, and each charge's shape at the next. r²SCAN+rVV10 also tried HSE06's lowest. rev-vdW-DF2 relaxed only r²SCAN+rVV10's lowest, or failing that HSE06's. Each of these three functionals has its own lattice, which is held. Forces were brought under 0.025 eV/Å. The charges from −2 to +2 were tried. The screened hybrid is a single point on HSE06's structure. It is r²SCAN with a share of exact exchange that follows the sheet's calculated screening, from 6% at short range to 100% at long range. Spin–orbit coupling is only in the values that name it, which are single points with any moment along the normal. Each listed charge's lowest state in the main cell was tested by our DFT code's search for lower electronic states. A charged cell is corrected to a lone defect by our own form of the dielectric-slab correction (after Komsa and others, Phys. Rev. X 4, 031044), with r²SCAN+rVV10's static polarisabilities and the far atoms' potentials.", "lab_check_and_known_error": "This kind missed its lab check for levels, sites and ionisation energies, and passed it for the type of doping. The levels were measured by tunnelling in Mo and W dichalcogenides on substrates, while these sheets are free, and are themselves uncertain by 0.1 to 0.35 eV. With spin–orbit shifts added, HSE06's one-electron levels missed 21 measured depths by 0.30 eV on average (14% of the gap, against a mark of 10%), mostly by being shallower, and ordered 87% of clearly different pairs rightly. Its charge transition levels missed 12 by 0.29 eV (15%), the screened hybrid's by 0.27 (14%), and both ordered only 55% rightly. HSE06 had the measured type of doping in 24 of 26 cases, and the site, shape or spin in 10 of 14, some of them measured on thicker crystals, and two hosts' ionisation energies missed by 3% on average. Before doubtful measurements were set aside those were 25 of 29, 10 of 15 and, for three hosts, 6%. No formation energy was checked against a measurement. In r²SCAN+rVV10, and mostly in Mo and W dichalcogenides, a cell about twice as large moved formation energies and levels by 0.02 eV on average (under 1% of the mean energy or gap), though a shallow carrier's can move by 0.2. In that functional VASP repeated 49 formation energies to 0.02 eV on average (0.7% of their mean size), and 99 levels to under 0.01 eV (0.3% of the gap). In 59 cases from across this kind, a search with three times the starts found an HSE06 state that was over 0.1 eV lower (4% of a typical gap) at 10 of 195 charges, by up to 0.85 eV, though at none in a Mo or W dichalcogenide.", "definitions": "A defect counts as named while its guests stay near their sites and no other atom leaves its own by most of a bond. Other defects of the same atoms, such as swaps, weren't searched in full. Charge transition levels are thermodynamic, between the lowest shapes and spins found at each charge, and include the weakly screened energy of charging a sheet in vacuum. Of the band gaps, only the screened hybrid's and G₀W₀'s have that energy too, so a level just beyond another method's edge (a negative depth) can be inside a free sheet's gap. The screened hybrid's depths can be a few tenths of an eV too large, as its gap is mostly wider than G₀W₀'s and lacks spin–orbit coupling. A substrate or a dielectric would narrow the gap, and make donors and acceptors shallower. A carrier spreads over the cell if its mean weight on the outer half of the atoms is over 60% of that on all. A charge that is only such a carrier isn't counted, and a method that doesn't hold a charge has no value for its levels. A defect that is positive at mid-gap acts as a donor, and one that is negative as an acceptor, while a neutral one may still be a deep trap. There two charges are given where a level lies within 0.1 eV, and a neutral defect's spread carrier counts as given up. The screening length is 2π times the in-plane polarisability. One-electron levels are Kohn–Sham eigenvalues above that method's valence band, aligned by the far atoms with no charge correction. They're among the ten bands on either side of the last filled one, less those that spread over the cell. Without spin or spin–orbit coupling each holds two electrons. HSE06's solid reservoirs have r²SCAN+rVV10's cells, which are scaled to its own minimum unless they hold layers, chains or molecules. In a limit that is rich in one of the host's elements, the monolayer sets the other's, and no further compound is considered. A method in which the monolayer is unstable against its elements has no such limits. Heights count from the bent sheet, and nearest atoms are in Å from the defect's middle, with z along the normal. Moments are Hirshfeld's. A small v is a vacancy.", "notes": ["HSE06 suits metals poorly, so its formation energies that rest on metallic vanadium are less sure, though the levels don't rest on that. In HSE06, r²SCAN+rVV10 and rev-vdW-DF2 that metal has a cohesion of about 3.5, 4.9 and 5.6 eV an atom.", "V_Mo–O_Se(+1) is counted, in r²SCAN+rVV10 and the runs that start from it, with a net spin of 0 μB.", "At the charge +2, HSE06 didn't hold a further hole at the defect.", "At the charge -2, r²SCAN+rVV10 didn't hold a further electron at the defect.", "In the screened hybrid the charge +1 is stable over less than 0.15 eV, which is within the method's error."], "host_values": {"lattice_constants_Å": {"HSE06": [3.281], "r²SCAN+rVV10": [3.304], "rev-vdW-DF2": [3.304]}, "bonds_in_HSE06_Å": {"Mo–Se": [2.51]}, "band_gap_eV": {"HSE06": 1.98, "screened hybrid": 2.44, "r²SCAN+rVV10": 1.57, "rev-vdW-DF2": 1.49, "r²SCAN+rVV10 with spin–orbit coupling": 1.46, "G₀W₀ from r²SCAN, on HSE06's structure": 2.18}, "valence_band_from_the_vacuum_eV": {"HSE06": -5.72, "screened hybrid": -5.99, "r²SCAN+rVV10": -5.58, "rev-vdW-DF2": -5.53, "r²SCAN+rVV10 with spin–orbit coupling": -5.48}, "static_screening_length_in_r²SCAN+rVV10_Å": 49.5, "carriers_trapped_by_the_perfect_sheet": {"about": "In the same cells and methods, the sheet with no defect was searched for a pair of holes or of electrons that traps itself, from joined atoms and broken bonds, and in HSE06 for a single carrier, from a few distortions. A positive depth means that they are lower trapped than in the band, and a negative one that the state is metastable. No barrier to trapping was calculated, and none of this was checked against a measurement.", "states": [{"carriers": "an electron", "structure_in_HSE06": "No bond is made or broken. The largest moment is 0.53 μB, on Mo.", "transition": "(0/-1)", "below_the_conduction_band_eV": {"HSE06": -0.29, "screened hybrid": -0.07}}]}, "formation_energy_eV_per_formula_unit": {"HSE06": -2.31, "r²SCAN+rVV10": -2.05, "rev-vdW-DF2": -1.85}}, "formation_energy_when_neutral_eV": {"from non-magnetic bcc V, O₂ gas, bcc Mo and solid Se (P3_121)": {"HSE06": -1.22, "r²SCAN+rVV10": -1.62, "rev-vdW-DF2": -1.62}, "on the two limits": "They are lower bounds, since a guest's own compounds with the host's elements may form first, which can raise them by several eV.", "Mo-rich, with V from non-magnetic bcc V and O from O₂ gas": {"HSE06": -2.37, "r²SCAN+rVV10": -2.64, "rev-vdW-DF2": -2.54}, "Se-rich, with V from non-magnetic bcc V and O from O₂ gas": {"HSE06": -3.53, "r²SCAN+rVV10": -3.66, "rev-vdW-DF2": -3.46}}, "energy_to_part_it_into_its_two_neutral_defects_eV": {"HSE06": 0.25, "r²SCAN+rVV10": 0.23, "rev-vdW-DF2": 0.17}, "charge_with_the_Fermi_level_at_mid_gap": {"HSE06": "-1", "screened hybrid": "-1", "r²SCAN+rVV10": "-1", "rev-vdW-DF2": "-1"}, "charges_stable_within_the_gap": {"HSE06": [0, -1], "screened hybrid": [1, 0, -1]}, "charge_transition_levels": [{"transition": "(+1/0)", "caution": "Some of these results are doubtful; see the notes after them.", "from_the_vacuum_eV": {"HSE06": -5.87, "screened hybrid": -5.88, "r²SCAN+rVV10": -5.87, "rev-vdW-DF2": -5.81, "r²SCAN+rVV10 with spin–orbit coupling": -5.82}, "above_the_valence_band_eV": {"HSE06": -0.15, "screened hybrid": 0.11, "r²SCAN+rVV10": -0.29, "rev-vdW-DF2": -0.27, "r²SCAN+rVV10 with spin–orbit coupling": -0.34}, "below_the_conduction_band_eV": {"HSE06": 2.12, "screened hybrid": 2.33, "r²SCAN+rVV10": 1.86, "rev-vdW-DF2": 1.77, "r²SCAN+rVV10 with spin–orbit coupling": 1.8}, "notes_on_the_results": {"caution": ["At the charge +1, r²SCAN+rVV10 has another shape or spin than HSE06, and rev-vdW-DF2 starts from that."]}}, {"transition": "(0/-1)", "from_the_vacuum_eV": {"HSE06": -4.95, "screened hybrid": -4.98, "r²SCAN+rVV10": -4.98, "rev-vdW-DF2": -5.03, "r²SCAN+rVV10 with spin–orbit coupling": -4.96}, "above_the_valence_band_eV": {"HSE06": 0.78, "screened hybrid": 1.01, "r²SCAN+rVV10": 0.6, "rev-vdW-DF2": 0.5, "r²SCAN+rVV10 with spin–orbit coupling": 0.52}, "below_the_conduction_band_eV": {"HSE06": 1.2, "screened hybrid": 1.43, "r²SCAN+rVV10": 0.97, "rev-vdW-DF2": 0.99, "r²SCAN+rVV10 with spin–orbit coupling": 0.95}}], "agreement_of_the_methods": "HSE06, r²SCAN+rVV10 and rev-vdW-DF2 agree on the sign of the formation energy from the elements, and span 0.40 eV, or 25% of the largest. HSE06, screened hybrid, r²SCAN+rVV10 and rev-vdW-DF2 agree on its charge at mid-gap. From the vacuum, the 4 functionals' (+1/0) levels span 0.07 eV, or 4% of HSE06's gap. From the vacuum, the 4 functionals' (0/-1) levels span 0.08 eV, or 4% of HSE06's gap.", "states": [{"charge": 1, "method": "HSE06", "net_spin_μB": 2, "structure": "One V lies 0.18 Å sideways from a site of Mo, with 1 O at 1.95 Å, 5 Se at 2.49 (×2) and 2.52 (×3) Å and 6 Mo at 3.02, 3.08, 3.25, 3.36, 3.42 and 3.47 Å. One O lies 0.74 Å inwards from a site of Se, with 1 V at 1.95 Å and 2 Mo at 2.03 and 2.05 Å. The two sites are 2.52 Å apart. The V and the O are 1.94 Å apart.", "largest_moments_μB": ["V 1.09", "Mo 0.30", "Mo 0.28", "Mo 0.27", "Mo 0.17", "Mo -0.14", "Mo -0.07"], "Bader_charges_e": ["V +1.44", "O -1.13"], "one_electron_levels_in_the_gap_eV": {"HSE06": ["1.39: up, empty, 48% on Mo, 31% on V, 20% on Se", "1.73: up, empty, 63% on Mo, 24% on Se, 13% on V", "1.88: up, empty, 52% on Mo, 23% on Se, 22% on V", "0.42: down, empty, 62% on Mo, 26% on Se, 10% on V", "0.71: down, empty, 57% on Mo, 30% on Se, 10% on V"], "r²SCAN+rVV10 with spin–orbit coupling": ["0.07 (×2): empty", "1.37 (×2): empty"]}, "charge_correction_eV": 0.68, "nearest_atoms": ["V 0.03 -0.85 -0.09", "O -0.03 0.85 0.84", "Mo -1.53 1.80 -0.14", "Mo 1.54 1.75 -0.14", "Se -1.59 -1.89 1.56", "Se 1.58 -1.89 1.56", "Se -1.63 -1.96 -1.63", "Se 1.61 -1.96 -1.67", "Se 0.00 0.87 -1.93", "Se -3.18 0.88 1.58", "Se 3.18 0.89 1.59", "Se 1.59 3.62 1.57", "Se -1.60 3.64 1.58", "Mo 3.27 -1.00 -0.05", "Mo 1.66 -3.86 -0.02", "Mo -1.67 -3.88 -0.01", "Mo -3.33 -1.03 -0.03", "Mo -0.01 4.64 -0.07"], "next_states_found": [{"higher_by_eV": {"HSE06": 0.1}, "net_spin_μB": 0, "structure": "One V lies 0.25 Å sideways from a site of Mo, with 1 O at 1.84 Å, 5 Se at 2.46, 2.51 (×2) and 2.54 (×2) Å and 6 Mo at 2.97 (×2), 3.29 (×2) and 3.54 (×2) Å. One O lies 0.72 Å inwards and 0.05 Å sideways from a site of Se, with 1 V at 1.84 Å and 2 Mo at 2.07 Å. The two sites are 2.52 Å apart. The V and the O are 1.84 Å apart."}]}, {"charge": 0, "method": "HSE06", "net_spin_μB": 1, "structure": "One V lies 0.20 Å sideways from a site of Mo, with 1 O at 1.91 Å, 5 Se at 2.48 and 2.50 (×4) Å and 6 Mo at 3.01 (×2), 3.29 (×2) and 3.47 (×2) Å. One O lies 0.73 Å inwards from a site of Se, with 1 V at 1.91 Å and 2 Mo at 2.05 Å. The two sites are 2.51 Å apart. The V and the O are 1.91 Å apart.", "largest_moments_μB": ["V 0.68", "Mo 0.34", "Mo 0.34", "Mo -0.10", "Mo -0.10"], "Bader_charges_e": ["V +1.45", "O -1.13"], "one_electron_levels_in_the_gap_eV": {"HSE06": ["1.71: up, empty, 51% on Mo, 31% on V, 17% on Se", "0.79: down, empty, 57% on Mo, 30% on Se, 11% on V"], "r²SCAN+rVV10 with spin–orbit coupling": ["0.28: empty", "1.26: empty"]}, "nearest_atoms": ["V 0.00 -0.83 -0.09", "O 0.00 0.83 0.85", "Mo -1.54 1.75 -0.13", "Mo 1.54 1.75 -0.13", "Se 1.57 -1.89 1.55", "Se -1.57 -1.89 1.55", "Se 0.00 0.84 -1.92", "Se 1.61 -1.95 -1.65", "Se -1.61 -1.95 -1.65", "Se -1.60 3.61 1.57", "Se 1.60 3.61 1.57", "Se 3.18 0.88 1.59", "Se -3.18 0.88 1.59", "Mo 3.28 -1.00 -0.05", "Mo -3.28 -1.00 -0.05", "Mo 1.67 -3.87 -0.02", "Mo -1.67 -3.87 -0.02"]}, {"charge": -1, "method": "HSE06", "net_spin_μB": 0, "structure": "One V lies 0.06 Å along the normal and 0.16 Å sideways from a site of Mo, with 1 O at 1.95 Å, 5 Se at 2.47 (×3) and 2.48 (×2) Å and 6 Mo at 3.03 (×2), 3.27 (×2) and 3.40 (×2) Å. One O lies 0.72 Å inwards and 0.05 Å sideways from a site of Se, with 1 V at 1.95 Å and 2 Mo at 2.04 Å. The two sites are 2.51 Å apart. The V and the O are 1.96 Å apart.", "Bader_charges_e": ["V +1.45", "O -1.13"], "one_electron_levels_in_the_gap_eV": {"HSE06": ["0.05: filled, 61% on Mo, 26% on Se, 10% on V", "0.16: filled, 57% on Mo, 28% on Se, 12% on V"], "r²SCAN+rVV10 with spin–orbit coupling": ["0.07 (×2): filled", "0.14 (×2): filled"]}, "charge_correction_eV": 0.74, "nearest_atoms": ["V 0.00 -0.85 -0.12", "O 0.00 0.85 0.85", "Mo -1.53 1.77 -0.13", "Mo 1.53 1.77 -0.13", "Se 1.54 -1.84 1.54", "Se -1.54 -1.84 1.54", "Se 1.59 -1.92 -1.67", "Se -1.59 -1.92 -1.67", "Se 0.00 0.86 -1.92", "Se -1.59 3.64 1.58", "Se 1.59 3.64 1.58", "Se 3.18 0.90 1.58", "Se -3.18 0.90 1.58", "Mo 1.62 -3.83 -0.03", "Mo -1.62 -3.84 -0.03", "Mo 3.27 -0.98 -0.06", "Mo -3.27 -0.98 -0.06"]}], "run_times": ["r²SCAN+rVV10 single point in our DFT code (48 atoms): 16 s on 4 vCPUs (AMD EPYC).", "r²SCAN+rVV10 rough relaxations of the search, up to eight in turn, in our DFT code, 18 runs (48 atoms): 73 to 2,192 s each on 4 vCPUs (AMD EPYC 9755).", "relaxations with a learned potential, and not DFT (48 atoms): 5 s on one shared H100.", "relaxations with the learned potential PET-MAD, and not DFT (48 atoms): 118 s on 16 vCPUs (Intel Xeon).", "r²SCAN+rVV10 single point in our DFT code, 5 runs (108 atoms): 47 to 172 s each on 16 vCPUs (AMD EPYC, AMD EPYC 9755, Intel Xeon 6975P-C).", "r²SCAN+rVV10 relaxation in our DFT code, 9 runs (108 atoms): 148 to 607 s each on 16 vCPUs (AMD EPYC 9755, Intel Xeon 6975P-C, Intel Xeon Platinum 8488C).", "HSE06 single point in our DFT code (108 atoms): 20 s on one H200.", "HSE06 relaxation in our DFT code, 6 runs (108 atoms): 15 to 37 s each on one H100.", "HSE06 search for a lower electronic state in our DFT code, 4 runs (108 atoms): 73 to 146 s each on one H100.", "r²SCAN+rVV10 search for a lower electronic state in our DFT code, 3 runs (108 atoms): 801 to 2,050 s each on 16 vCPUs (AMD EPYC 9755, Intel Xeon 6975P-C).", "screened hybrid single point in our DFT code (108 atoms): 43 s on one H200.", "screened hybrid single point with a search for a lower electronic state in our DFT code, 3 runs (108 atoms): 56 to 158 s each on one H100.", "rev-vdW-DF2 single point in our DFT code (108 atoms): 37 s on 16 vCPUs (AMD EPYC).", "rev-vdW-DF2 relaxation with a search for a lower electronic state in our DFT code, 3 runs (108 atoms): 144 to 488 s each on 16 vCPUs (AMD EPYC 9755, Intel Xeon 6975P-C).", "r²SCAN+rVV10 spin–orbit single point in our DFT code (108 atoms): 20 s on one H200.", "r²SCAN+rVV10 spin–orbit single point with a search for a lower electronic state in our DFT code, 3 runs (108 atoms): 25 to 60 s each on one H100."]}